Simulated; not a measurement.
{"property": "charge levels of a point defect", "host": "Hf₀.₅Zr₀.₅O₂ in hafnia's polar orthorhombic form, with Hf and Zr in alternate (001) planes", "formula": "HfZrO4", "space_group": "Pc", "defect": "La on a site of Zr", "symbol": "La_Zr", "method": "The defects' values and the gaps are calculated by DFT, and not measured. The main ones are the hybrid HSE06's, with PBE0's and r²SCAN's beside them where those were obtained. The program is the DFT code, a plane-wave PAW code, at 420 eV, with one mean-value k-point in each supercell. In every functional the cell is held at r²SCAN's lattice, and the host's sites and the distances between them are r²SCAN's. At each charge r²SCAN relaxed many starts in the small cell (sites, bonds made or broken, spins and random moves), and the best of those in the main cell. HSE06 then relaxed the best few at the charges that might be stable, with further starts where a carrier might settle on one atom. PBE0, whose gap is wider, relaxed HSE06's lowest states again. Charged cells have Kumagai and Oba's correction (Phys. Rev. B 89, 195205), by our own code, with the static permittivity. Band edges are the perfect crystal's in the same functional, a hybrid's from a coarse mesh plus r²SCAN's change to a fine one, and they aren't shifted to the measured gap. As a check of the size, r²SCAN's lowest structures were relaxed again in the large cell. There is no spin–orbit coupling, dispersion term or vibrational energy. Each run's spin is collinear and fixed. Open shells with no net spin were tried only on dangling bonds in a covalent crystal, or where some moments had turned over by themselves. Holes on separate anions were mostly tried only with parallel spins, so their net spin is undecided.", "known_error": "Against 60 measured levels of pairs, most of them in Si and none a deep one in an oxide, this method's HSE06 missed by 0.09 eV on average and by at most 0.42, so close levels or spins may be in the wrong order, and 14 of the 60 came out metastable or at or beyond a band's edge. Against 18 measured binding energies HSE06 missed by 0.21 eV on average and by at most 0.74, nearly always binding too strongly. Other functionals' values weren't checked against measurements. Levels in wide-gap oxides and nitrides are probably less sure, since they move with the share of exact exchange. The large cell moved about 95% of r²SCAN's levels and bindings by 0.09 eV or less, though it tends to move a layered host's further. Searching 61 defects again, with three times the random moves, found a lower state in HSE06 for 5 of them, by 0.2 to 0.5 eV, and at 7 of 183 stable charges.", "definitions": "Each charge has the lowest sites, shape and spin that were found for it, so a level may join states on unlike sites. Levels are thermodynamic. Stable charges, structures and unlabelled values are HSE06's. A level at or just beyond an edge is of a localised state, and may lie inside the real gap, above all where HSE06's is too narrow. Another functional's values are for the same charges, from its own valence band, and may lie outside its own gap. They're left out where no such state was obtained in it, or its lowest isn't counted. A state isn't counted if a carrier has over 30% of its weight spread on the far half of the atoms, so shallow, hydrogen-like levels are missing, and such a donor or acceptor shows as charged across the gap. Nor is one in which the host breaks down at an extreme charge, by joining its anions with more holes than the parts bring or by further atoms leaving their sites, though most that have a milder charge's shape do count, as do most pairs with v_O at +2. Such states weren't searched in full. A state's energy is its cell's less the perfect cell's, with its electrons exchanged at the valence band's top and no reservoir for its atoms. Its nearest atoms are in Å from its middle. An atom's moment is the spin in its share of the cell, which can be a neighbour's dangling bond's. A small v is a vacancy.", "notes_with_values_in_HSE06_unless_they_name_another_method": ["At charges of +5 and above the search is much less sure in this polar host. In HSE06, like defects in polar HfO₂ and Hf₀.₅Zr₀.₅O₂ differed there by up to 2 eV.", "Some of these results are doubtful; see the notes after them."], "band_gap_eV": {"HSE06": 5.58, "PBE0": 6.35, "r2SCAN": 4.47}, "stable_charges_in_HSE06": [2, 1, 0, -1], "charge_transition_levels": [{"transition": "(+2/+1)", "above_valence_band_eV": {"HSE06": 0.46, "PBE0": 0.84, "r2SCAN": -0.13, "r2SCAN_in_the_large_cell": -0.13}, "below_conduction_band_in_HSE06_eV": 5.12}, {"transition": "(+1/0)", "above_valence_band_eV": {"HSE06": 0.53, "PBE0": 0.91, "r2SCAN": -0.06, "r2SCAN_in_the_large_cell": -0.04}, "below_conduction_band_in_HSE06_eV": 5.06}, {"transition": "(0/-1)", "above_valence_band_eV": {"HSE06": 0.74, "PBE0": 1.12, "r2SCAN": 0.14, "r2SCAN_in_the_large_cell": 0.14}, "below_conduction_band_in_HSE06_eV": 4.85}], "states": [{"method": "HSE06", "charge": 2, "stable_for_fermi_levels_eV": [0.0, 0.46], "net_spin_μB": 3, "structure": "One La lies on a 7-fold site of Zr, with 8 O at 2.29 to 2.91 Å. Its largest moments, in μB, are 0.62 on O, 0.58 on O, 0.53 on O, 0.39 on O, 0.37 on O and 0.34 on O.", "energy_eV": {"HSE06": -2065.624}, "of_which_Kumagai_Oba_correction_eV": 0.354, "nearest_atoms": ["La 0.00 0.00 0.00", "O 1.41 1.21 1.34", "O 0.80 -2.03 -0.77", "O -1.24 1.53 -1.35", "O -1.32 1.51 1.34", "O 1.61 1.20 -1.35", "O -0.92 -1.11 1.96", "O -2.14 -0.99 -0.84", "O 1.84 -1.46 1.72", "O -3.16 -1.52 1.80", "O 1.51 -3.93 -1.24", "O -4.37 -1.55 -0.73"], "next_state_found": {"method": "HSE06", "higher_by_eV": {"HSE06": 0.01}, "net_spin_μB": 1, "structure": "One La lies on a 7-fold site of Zr, with 8 O at 2.29 to 2.91 Å. Its largest moments, in μB, are -0.61 on O, 0.58 on O, 0.53 on O, 0.39 on O, 0.37 on O and -0.34 on O. With opposed moments it may be a broken-symmetry stand-in, in which case the true spin state and the gaps to other spins may differ."}}, {"method": "HSE06", "charge": 1, "stable_for_fermi_levels_eV": [0.46, 0.53], "net_spin_μB": 2, "structure": "One La lies on a 7-fold site of Zr, with 8 O at 2.29 to 3.00 Å. Its largest moments, in μB, are 0.60 on O, 0.53 on O, 0.39 on O and 0.35 on O.", "energy_eV": {"HSE06": -2065.163}, "of_which_Kumagai_Oba_correction_eV": 0.119, "nearest_atoms": ["La 0.00 0.00 0.00", "O 1.42 -1.21 1.32", "O 0.82 2.02 -0.77", "O -0.71 0.96 2.03", "O -1.24 -1.54 -1.35", "O -1.35 -1.50 1.32", "O 1.61 -1.21 -1.35", "O -2.17 0.97 -0.81", "O 1.51 3.92 -1.25", "O -4.40 1.54 -0.75"]}, {"method": "HSE06", "charge": 0, "stable_for_fermi_levels_eV": [0.53, 0.74], "net_spin_μB": 1, "structure": "One La lies on a 7-fold site of Zr, with 8 O at 2.29 to 2.94 Å. Its largest moments, in μB, are 0.53 on O and 0.40 on O.", "energy_eV": {"HSE06": -2064.635}, "of_which_Kumagai_Oba_correction_eV": 0, "nearest_atoms": ["La 0.00 0.00 0.00", "O 1.40 -1.24 1.33", "O 0.80 2.02 -0.81", "O -1.97 0.98 -0.86", "O -0.74 0.93 2.05", "O -1.25 -1.57 -1.36", "O 1.59 -1.23 -1.37", "O -1.39 -1.52 1.31", "O 1.89 1.48 1.70", "O 1.48 3.92 -1.27"], "next_state_found": {"method": "HSE06", "higher_by_eV": {"HSE06": 0.07}, "net_spin_μB": 1, "structure": "One La lies on a 7-fold site of Zr, with 8 O at 2.21 to 3.02 Å. Its largest moments, in μB, are 0.55 on O and 0.41 on O."}}, {"method": "HSE06", "charge": -1, "stable_for_fermi_levels_eV": [0.74, 5.58], "net_spin_μB": 0, "structure": "One La lies on a 7-fold site of Zr, with 8 O at 2.22 to 2.96 Å.", "energy_eV": {"HSE06": -2063.899}, "of_which_Kumagai_Oba_correction_eV": 0.006, "nearest_atoms": ["La 0.00 0.00 0.00", "O 0.86 1.85 -0.89", "O 1.42 -1.21 1.34", "O -0.73 0.97 2.05", "O -1.99 1.00 -0.87", "O -1.26 -1.55 -1.38", "O 1.62 -1.21 -1.38", "O -1.41 -1.51 1.33", "O 1.90 1.53 1.69"]}], "search": {"charges_tried": [-7, -6, -5, -4, -3, -2, -1, 0, 1, 2], "r2SCAN_relaxations_in_the_small_cell": 698, "r2SCAN_relaxations_in_the_main_cell": 63, "HSE06_relaxations": 40}, "host_crystal": {"lattice": "relaxed in r²SCAN", "primitive_cell_Å": ["0.0000 5.0513 0.0000", "-0.0078 0.0000 5.0786", "5.2656 0.0000 -0.0080"], "atoms_Å": ["Hf 0.1747 1.1744 0.0010", "Zr 5.1052 3.8692 2.5347", "Zr 2.4724 1.1821 2.5387", "Hf 2.8075 3.8769 -0.0031", "O 0.6838 2.1651 1.8207", "O 4.5383 2.8609 4.3656", "O 1.9054 2.1904 4.3696", "O 3.3166 2.8862 1.8166", "O 1.2180 4.8622 3.8199", "O 4.0558 0.1906 1.2611", "O 1.4230 4.8608 1.2651", "O 3.8508 0.1891 3.8159"], "static_permittivity_in_r2SCAN_xx_yy_zz": [20.5, 25.8, 24.5], "supercells": {"small": {"atoms": 96, "nearest_image_Å": 10.5}, "main": {"atoms": 144, "nearest_image_Å": 12.5, "matrix": [[-2, 1, -1], [1, -2, -1], [-1, -2, 1]], "k_point": [0.188, 0.187, -0.25]}, "large": {"atoms": 312, "nearest_image_Å": 16}}}, "notes_on_the_results": {"notes_with_values_in_HSE06_unless_they_name_another_method": ["La_Zr(+2) has another spin within 0.1 eV, so its spin is undecided.", "As the cell gives it, La_Zr would also take the charge -3 within 0.5 eV of the conduction band. That isn't counted, as those electrons may be the host's own, and so may those of any level as near to that band.", "La_Zr(+1) has a state in which atoms of the host have joined or left their sites to take the further holes, which isn't counted. It would lie under the less positive charges for a Fermi level below 0.92 eV. The state that is given lies 0.58 eV above it.", "La_Zr(+2) has a state in which atoms of the host have joined or left their sites to take the further holes, which isn't counted. It would lie under the less positive charges for a Fermi level below 0.76 eV. The state that is given lies 0.55 eV above it.", "In HSE06 the host traps a hole by itself, 0.34 eV from the band's edge, so a further one that a defect holds no more than 0.05 eV deeper isn't counted."]}, "run_times": ["search of many r²SCAN relaxations, four at a time, in the small cell, 10 runs (96 atoms): 1,664 to 4,030 s each on 16 vCPUs (AMD EPYC).", "r²SCAN relaxation, in the main cell, 64 runs: 71 to 394 s each on 8 vCPUs (AMD EPYC).", "HSE06 band edges, in the primitive cell (12 atoms): 27 s on 32 vCPUs (AMD EPYC).", "r²SCAN band edges, in the primitive cell, 2 runs (12 atoms): 9 to 48 s each on 32 vCPUs (AMD EPYC).", "HSE06 relaxation, in the main cell, 41 runs: 7 to 44 s each on one H100.", "r²SCAN relaxation, in the large cell: 78 s on 32 vCPUs (AMD EPYC).", "r²SCAN relaxation, in the large cell, 10 runs: 7 to 26 s each on one H100.", "PBE0 relaxation, in the main cell, 11 runs: 6 to 18 s each on one H100.", "PBE0 band edges, in the primitive cell (12 atoms): 24 s on 32 vCPUs (AMD EPYC)."]}